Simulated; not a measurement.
{"formula": "TiAl", "space_group": "P4/mmm", "property": "the elastic constants, and the bulk, shear and Young's moduli", "method": {"name": "small strains, starting from the crystal as relaxed in revPBE", "program": "our DFT code", "run_in": "revPBE", "as_run": ["Our DFT code strained the relaxed crystal, in revPBE."], "in_general": "The cell is strained slightly along each independent direction, its atoms are relaxed, and the elastic constants are read from the stresses, in the ground state's own method and magnetic order. The moduli are Hill's means for a dense polycrystal at 0 K. They say how a perfect crystal gives at first, and nothing of when it yields or breaks. Our DFT code, VASP or ABINIT gives the forces and stresses, and our own scripts fit the constants to them. Outside our DFT code they also relax the atoms, and they correct VASP's stress for its cutoff."}, "notes": ["Our DFT code strained the relaxed crystal, in revPBE."], "values": {"bulk_modulus_in_GPa": 110, "shear_modulus_in_GPa": 68, "Young's_modulus_in_GPa": 170}, "structure": {"cell": {"a": 2.841, "c": 4.096}, "sites": [["Ti", "1a", 0, 0, 0], ["Al", "1d", 0.5, 0.5, 0.5]], "relaxed_in": "revPBE", "starting_structure": "a calculated one from the Materials Project"}, "notes_on_the_results": {"notes": ["Elastic constants in GPa (atoms relaxed under strains of about 2%, x along a and y in the plane of a and b): C₁₁ = 195, C₁₂ = 56.1, C₁₃ = 80.4, C₃₃ = 166, C₄₄ = 108, C₆₆ = 41.6.", "A polycrystal, by Hill's mean: bulk modulus 110 GPa, shear modulus 68.4 GPa, Young's modulus 170 GPa, Poisson's ratio 0.24."]}, "run_times": {"this_calculation": ["Our DFT code, revPBE relaxation in a fixed cell for the elastic constants, 4 runs (2 atoms, 16,820 k-points, 1 step): 3 to 17 s each on 16 vCPUs, summing to 29 s."]}}